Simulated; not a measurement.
{"what": "The passage of one Cd atom through monolayer h-BN with a four-atom hole (one B and its three neighbours).", "series": ["Metals through monolayer h-BN with a four-atom hole (one B and its three neighbours) (the metal changes)", "Cd through openings in monolayer h-BN (the opening changes)"], "method": "Plane-wave PAW DFT in our DFT code, with a smooth cutoff about 510 eV, Gaussian smearing of 0.01 eV, a dipole correction and a search for lower electronic states at each minimum and top. Structures, and every value that names no other method, are from r²SCAN+rVV10 on Γ alone, at its own lattice constant. The values of HSE06+rVV10, rev-vdW-DF2, RPBE are single points at those structures, and not their own minima or saddles. HSE06's rVV10 has our DFT code's own fitted damping. RPBE has no dispersion. The periodic cell is neutral, with one guest, and the sheet free-standing, with no substrate, metal film or field. Energies are static, with no zero-point or thermal terms, and with collinear spin and no spin–orbit coupling.", "search": "The learned potential PET-MAD-S 1.6 proposed the structures: it dropped the atom on up to ten spots of each face (or of one, where they're alike) and put it at 16 random places in the sheet, all within 3.1 Å of the defect's middle, and relaxed 2 ways through, of which 1 had its minima relaxed in DFT. The minima and tops given here were then relaxed in r²SCAN+rVV10, with every atom free and the cell fixed, the tops by a climbing elastic band. The atom was also dropped into the widest channel in r²SCAN+rVV10 itself. The path is the lowest over all those hops, which may be joined through copies by symmetry. Hops that looked far lower than the highest weren't climbed. No path was tried on which the atom stays behind in place of one of the sheet's, so a lower route may exist.", "lab_check": "The barriers are unchecked, as we found no measured one for a metal's passage through a known opening. Against related measurements, mostly on supported sheets or bulk crystals, r²SCAN+rVV10 missed two of our marks. Taking a top under the free atom's energy plus 0.3 eV as passable, it gave 4 of 5 reported outcomes (3 of them inferred with DFT's help), but not the only one that was blocked, Au at bilayer silica. For K on graphene it gave a binding 46% (0.46 eV) stronger, and a height just over 7% lower, than those on graphite, against marks of 25% and 7%. It met our marks on 6 bond lengths in graphene's holes (1.2% off on average; 4 are EXAFS fits of N-doped carbon powders) and on adatoms' sites and magnetism (5 of 6 right, but not Co's site).", "known_errors": "The search can miss a lower path or minimum. A second one, with other random starts and twice the effort, moved 5 of 58 random cases' barriers by over 0.1 eV: one down by 0.4 eV (53%), and four up by 8 to 14%. Another learned potential led DFT to a barrier over 0.1 eV lower in 2 of 27 (by 4 to 5%), and to such a deeper minimum in 1 of 28 (by 7% of its binding). Cells about twice as large moved 10 barriers by 0.05 eV on average (1.5% of their mean, but 45% of the smallest), and their binding energies by up to 7%, though the cases that depend most on the k-mesh weren't among them. In 4 cases VASP, on the same structures, differed by up to 0.02 eV in the barrier (at most 8%) and up to 0.13 eV in the binding energy (29% of that one).", "definitions": "A minimum counts if the guest has pulled none of the sheet's atoms from its place and lies within 3.9 Å of the defect's axis, or else only where no other was found. A landing is the lowest such one that an atom dropped from that side relaxed into, which can lie within the sheet, or at which the proposed paths stopped at over 0.5 Å from the middle on that side, if the way from there has the same top. A barrier is the path's top over that landing, so it leaves out the energy to get away again afterwards. The binding energy is the free atom's and the empty sheet's, less that of the deepest minimum that counts, which needn't lie on the path. A height is over the sheet's middle plane, as that lies about the atom. The solid metal is hcp Cd.", "empty_sheet": {"cell": "B35N33", "unstrained_lattice_constant_A": 2.499, "faces_are_alike": true, "widest_straight_channel_radius_to_the_nuclei_A": 2.35, "buckling_A": 0.0, "cell_moment_muB": {"r²SCAN+rVV10": 0.0, "HSE06+rVV10": 0.0, "rev-vdW-DF2": 0.0, "RPBE": 0.0}, "highest_filled_and_lowest_empty_level_from_the_upper_vacuum_eV": {"r²SCAN+rVV10": [-6.24, -2.05], "HSE06+rVV10": [-6.78, -1.82]}, "about": "This is the lowest form that was found from starts near the plain cut. One whose atoms have hopped to other sites could be lower.", "largest_move_as_the_opening_relaxed_A": 0.27}, "free_atom_moment_muB": {"r²SCAN+rVV10": 0.0, "HSE06+rVV10": 0.0, "rev-vdW-DF2": 0.0, "RPBE": 0.0}, "energies": {"barrier_from_above_eV": {"r²SCAN+rVV10": 2.37, "HSE06+rVV10": 2.47, "rev-vdW-DF2": 2.77, "RPBE": 3.21}, "binding_energy_eV": {"r²SCAN+rVV10": 0.26, "HSE06+rVV10": 0.21, "rev-vdW-DF2": 0.13, "RPBE": -0.19}, "top_over_the_free_atom_eV": {"r²SCAN+rVV10": 2.12, "HSE06+rVV10": 2.26, "rev-vdW-DF2": 2.64, "RPBE": 3.4}, "deepest_minimum_over_the_solid_metal_eV": {"r²SCAN+rVV10": 1.07}, "top_over_the_solid_metal_eV": {"r²SCAN+rVV10": 3.44}, "deepest_minimum_over_an_adatom_on_the_perfect_sheet_eV": {"r²SCAN+rVV10": -0.08, "HSE06+rVV10": -0.05, "rev-vdW-DF2": 0.0, "RPBE": 0.07}, "top_over_an_adatom_on_the_perfect_sheet_eV": {"r²SCAN+rVV10": 2.29, "HSE06+rVV10": 2.42, "rev-vdW-DF2": 2.77, "RPBE": 3.28}}, "agreement": {"barrier_from_above": "The 4 functionals span 0.84 eV (35% of r²SCAN+rVV10's value), and agree on the sign.", "binding_energy": "The 4 functionals span 0.45 eV (173% of r²SCAN+rVV10's value), and differ in sign.", "top_over_the_free_atom": "The 4 functionals span 1.28 eV (60% of r²SCAN+rVV10's value), and agree on the sign."}, "rates": {"about": "log₁₀ of the passages a second of an atom at the upper landing, by Arrhenius's law with an assumed, and not calculated, attempt frequency of 10¹³ per second. It leaves out getting away on the far side, and the atom's leaving by easier ways.", "at_100_C": {"r²SCAN+rVV10": -19.0, "HSE06+rVV10": -20.4, "rev-vdW-DF2": -24.4, "RPBE": -30.4, "spread_in_decades": 11.3}, "at_400_C": {"r²SCAN+rVV10": -4.7, "HSE06+rVV10": -5.5, "rev-vdW-DF2": -7.7, "RPBE": -11.0, "spread_in_decades": 6.3}}, "landing_from_above": {"height_A": 2.57, "nearest_neighbours_A": {"B": [3.47, 3.47, 3.48, 3.48, 3.49, 3.49]}, "guest_hirshfeld_moment_muB": 0.0, "guest_bader_charge_e": 0.04, "largest_move_of_a_sheet_atom_A": 0.03, "cell_moment_muB": {"r²SCAN+rVV10": 0.0, "HSE06+rVV10": 0.0, "rev-vdW-DF2": 0.0, "RPBE": 0.0}, "highest_filled_and_lowest_empty_level_from_the_upper_vacuum_eV": {"r²SCAN+rVV10": [-5.21, -2.43], "HSE06+rVV10": [-5.4, -2.2]}}, "top_of_the_path": {"height_A": -0.0, "nearest_neighbours_A": {"B": [2.42, 2.42, 2.42, 2.42, 2.42, 2.42]}, "guest_hirshfeld_moment_muB": 0.0, "guest_bader_charge_e": 0.25, "largest_move_of_a_sheet_atom_A": 0.16, "cell_moment_muB": {"r²SCAN+rVV10": 0.0, "HSE06+rVV10": 0.0, "rev-vdW-DF2": 0.0, "RPBE": 0.0}, "highest_filled_and_lowest_empty_level_from_the_upper_vacuum_eV": {"r²SCAN+rVV10": [-2.91, -2.49], "HSE06+rVV10": [-3.02, -2.3]}, "energy_of_bending_the_sheet_alone_eV": 0.84}, "path": {"about": "From above to below, in r²SCAN+rVV10. Energies count from the landing from above, and the images' include the smearing's entropy.", "steps": [{"minimum_eV": 0.0, "height_A": 2.57, "nearest_neighbours_A": {"B": [3.47, 3.47, 3.48, 3.48, 3.49, 3.49]}}, {"hop": "climbed", "top_eV": 2.37, "images_height_A": [2.57, 2.03, 1.45, 0.75, -0.0, -0.74, -1.45, -2.03, -2.57], "images_eV": [0.0, 0.09, 0.51, 1.62, 2.39, 1.62, 0.52, 0.09, 0.0], "images_cell_moment_muB": [0, 0, 0, 0, 0, 0, 0, 0, 0]}, {"minimum_eV": 0.0, "height_A": -2.57, "nearest_neighbours_A": {"B": [3.47, 3.47, 3.48, 3.48, 3.49, 3.49]}}], "crosses_this_far_from_the_axis_A": 0.0}, "structures": {"about": "Cartesian positions in Å, from r²SCAN+rVV10, of the guest and of 24 of the sheet's atoms about its way.", "cell": [[14.996, 0.0, 0.0], [-7.498, 12.987, 0.0], [0.0, 0.0, 14.0]], "empty": ["B -1.00 2.13 0.00", "B -2.47 4.30 0.00", "N -1.22 3.57 0.00", "B 1.34 -1.93 0.00", "N 2.48 -2.84 0.00", "B 2.34 -0.19 0.00", "N 3.70 -0.73 0.00", "B 1.00 2.13 0.00", "N 2.26 1.31 0.00", "B 0.00 4.34 0.00", "N 1.22 3.57 0.00", "B 3.76 -2.17 0.00", "B 3.61 2.09 0.00", "B -4.96 -0.01 0.00", "N -3.70 -0.73 0.00", "B -2.49 -4.29 0.00", "B -3.76 -2.17 0.00", "N -2.48 -2.84 0.00", "B -2.34 -0.19 0.00", "B -3.61 2.09 0.00", "N -2.26 1.31 0.00", "B 0.00 -4.17 0.00", "B -1.34 -1.93 0.00", "N 0.00 -2.61 0.00"], "landing_from_above": ["Cd -0.01 0.01 2.57", "B -1.01 2.13 0.00", "B -2.47 4.30 0.01", "N -1.22 3.57 0.01", "B 1.34 -1.93 0.00", "N 2.48 -2.84 -0.01", "B 2.35 -0.19 -0.01", "N 3.70 -0.73 -0.02", "B 1.01 2.13 0.01", "N 2.27 1.31 0.00", "B 0.00 4.34 0.01", "N 1.22 3.57 0.02", "B 3.76 -2.17 -0.02", "B 3.61 2.09 0.00", "B -4.96 -0.01 -0.01", "N -3.70 -0.73 -0.01", "B -2.49 -4.29 0.01", "B -3.76 -2.17 -0.01", "N -2.48 -2.84 0.00", "B -2.35 -0.19 0.00", "B -3.61 2.09 0.00", "N -2.27 1.31 -0.01", "B 0.00 -4.17 0.01", "B -1.34 -1.93 0.00", "N 0.00 -2.62 0.00"], "top_of_the_path": ["Cd 0.00 0.00 0.00", "B -1.12 2.14 0.00", "B -2.49 4.31 0.00", "N -1.22 3.58 0.00", "B 1.29 -2.05 0.00", "N 2.49 -2.85 0.00", "B 2.42 -0.10 0.00", "N 3.71 -0.73 0.00", "B 1.12 2.14 0.00", "N 2.40 1.39 0.00", "B 0.00 4.34 0.00", "N 1.22 3.58 0.00", "B 3.76 -2.17 0.00", "B 3.68 2.12 0.00", "B -4.97 0.00 0.00", "N -3.71 -0.73 0.00", "B -2.49 -4.31 0.00", "B -3.76 -2.17 0.00", "N -2.49 -2.85 0.00", "B -2.42 -0.10 0.00", "B -3.68 2.12 0.00", "N -2.40 1.39 0.00", "B 0.00 -4.25 0.00", "B -1.29 -2.05 0.00", "N 0.00 -2.77 0.00"]}, "run_times": ["relaxation with r²SCAN+rVV10 in our DFT code (2 atoms): 4 s on 8 vCPUs (AMD EPYC).", "starting structures, relaxed by the learned potential PET-MAD-S 1.6 (68 atoms): 52 s on 4 vCPUs (AMD EPYC).", "r²SCAN+rVV10 relaxations in our DFT code, with searches for lower electronic states, 21 runs (68 to 69 atoms): 28 to 228 s each on 16 vCPUs (AMD EPYC, Intel Xeon).", "a search for resting places and paths, by the learned potential PET-MAD-S 1.6 (69 atoms): 323 s on 8 vCPUs (AMD EPYC).", "r²SCAN+rVV10 climbing elastic band in our DFT code, with a search for lower electronic states at its top (69 atoms): 913 s on 16 vCPUs (Intel Xeon).", "single points in our DFT code, with searches for lower electronic states, by r²SCAN+rVV10, rev-vdW-DF2, RPBE, 4 runs (1 to 69 atoms): 33 to 493 s each on 16 vCPUs (AMD EPYC, Intel Xeon).", "HSE06+rVV10 single point in our DFT code, started from r²SCAN+rVV10's, with searches for lower electronic states, 2 runs (69 atoms): 21 to 41 s each on one H100.", "single points in our DFT code, with searches for lower electronic states, by r²SCAN+rVV10 (68 atoms): 52 s on 16 vCPUs (AMD EPYC).", "HSE06+rVV10 single point in our DFT code, started from r²SCAN+rVV10's, with searches for lower electronic states, 2 runs (1 to 68 atoms): 11 to 24 s each on one H200.", "r²SCAN+rVV10 relaxation of the solid metal in our DFT code (2 atoms): 16 s on 8 vCPUs (Intel Xeon)."]}